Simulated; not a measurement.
{"formula": "Ba2Pt4GaSb3", "space_group": "P-4m2", "property": "orbital make-up of the electronic states", "method": {"name": "r²SCAN, with Löwdin's projections of the states", "program": "our DFT code", "known_error": "In our tests on 61 crystals, our DFT code and VASP agreed within 0.05 eV on a centre and 1 point on a share nine times in ten, but another choice of orbitals often changes a share by 10 to 60% of itself, and typically moves a centre by 0.1 eV, or by 0.3 for an early metal's d and 0.7 for a metal's p."}, "notes": ["Our DFT code projects the states on free atoms' orbitals, made orthogonal by Löwdin's method, and our own script averages over energy, so counts and shares are approximate.", "A shell's centre is the mean energy of the middle 80% of its filled states, over all its element's atoms, and its marks are the means around their 10% and 90% points. Its count includes its share of the bonds, so a formally empty shell has one too.", "Energies are from the Fermi level, and states are counted down to −12 eV, or −17 for Ba 5p, Ga 4s, Ga 4p, Sb 5s and Sb 5p. A shell may have gaps between its marks, so its centre is a mean and needn't be a level. Weight in a distant band can pull a mark far out, and the centre too.", "Densities of states are of both spins, and are converged to about 5%, except beside narrow peaks and in dips. Those at the Fermi level are averaged over about 0.1 eV, so beside a steep edge they take in its tail.", "The rest of the states lies in shells that aren't named, such as most elements' outer s, or in no orbital, as between the atoms. Most metals' empty p shells aren't projected on, so their neighbours' counts and shares take in part of that weight.", "The empty d shell of Ba is projected on for the shares, and not for the counts.", "The d shell of Ba is wide enough to take in part of the neighbours' states, so its weight at the Fermi level can be too high.", "These states are calculated without spin–orbit coupling, which would split Ba 5p, Pt 5d and Sb 5p."], "structure": {"cell": {"a": 4.706, "c": 10.607}, "sites": [["Ba", "2g", 0, 0.5, 0.2508], ["Pt", "1a", 0, 0, 0], ["Pt", "1b", 0.5, 0.5, 0], ["Pt", "2g", 0, 0.5, 0.6152], ["Ga", "1c", 0.5, 0.5, 0.5], ["Sb", "1d", 0, 0, 0.5], ["Sb", "2g", 0, 0.5, 0.8741]], "relaxed_in": "r²SCAN", "starting_structure": "a calculated one from the Alexandria database"}, "values": {"filled_shells": {"Ba 5p": {"electrons_per_atom": 6.0, "centre_eV": -13.41, "lower_mark_eV": -13.6, "upper_mark_eV": -12.2}, "Pt 5d": {"electrons_per_atom": 9.2, "centre_eV": -3.38, "lower_mark_eV": -5.0, "upper_mark_eV": -1.6}, "Ga 4s": {"electrons_per_atom": 1.4, "centre_eV": -6.26, "lower_mark_eV": -8.2, "upper_mark_eV": -1.5}, "Ga 4p": {"electrons_per_atom": 2.2, "centre_eV": -3.18, "lower_mark_eV": null, "upper_mark_eV": -0.2}, "Sb 5s": {"electrons_per_atom": 1.7, "centre_eV": -9.95, "lower_mark_eV": -11.3, "upper_mark_eV": -3.8}, "Sb 5p": {"electrons_per_atom": 3.6, "centre_eV": -3.73, "lower_mark_eV": -6.2, "upper_mark_eV": -0.6}}, "states_at_the_fermi_level_per_eV_per_atom": 0.55, "mean_states_per_eV_per_atom_in_ranges_from_the_fermi_level": {"−1.5 to 0 eV": 0.53, "−0.3 to 0 eV": 0.54, "0 to 0.3 eV": 0.48, "0 to 1.5 eV": 0.36}, "shares_at_the_fermi_level_percent": {"Pt 5d": 28, "Sb 5p": 27, "Ba 5d": 21, "Ga 4p": 12, "Sb 5s": 3, "Ga 4s": 2, "the rest": 8}, "states_at_the_fermi_level_per_eV_per_atom_of_its_element": {"Ba 5d": 0.57, "Pt 5d": 0.38, "Ga 4s": 0.095, "Ga 4p": 0.68, "Sb 5s": 0.05, "Sb 5p": 0.5}}, "ground_state": {"method": "r²SCAN", "program": "our DFT code", "energy_above_hull_meV_per_atom": 25, "magnetic_order": "none"}, "notes_on_the_results": {"notes": ["Part of Ga 4p lies far down, among the s bands, which pull its lower mark down to −9.0 eV, so that isn't given as a value.", "Within 1.5 eV of the Fermi level the density of states, per eV and atom and averaged over about 0.1 eV, is highest (0.77) at −1.00 eV. It stays above half of that from −1.98 to +0.53 eV, which reaches beyond those 1.5 eV. Within 1.5 eV of the Fermi level it is lowest (0.21) at +1.30 eV."]}, "run_times": {"this_property": ["Our DFT code, r²SCAN single point with density of states, 2 runs (10 atoms, 256 k-points, 1,372-point k-mesh for the density of states): 34 to 40 s each on 16 vCPUs (AMD EPYC).", "Of these, the runs added for the analysis of the shells (methods run: r²SCAN) used 11 vCPU-minutes.", "Of these, the runs added for the analysis of the Fermi level (methods run: r²SCAN) used 9.1 vCPU-minutes.", "A calculation may also rest on runs that weren't added for it."]}}